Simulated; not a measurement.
{"fragment": "PO", "formula": "PO", "face": "RuAl(100)", "about": "Part of a survey of atoms and small clusters of C, B, Si and P, some with N or O, which a precursor or co-reactant might leave in the thermal atomic layer deposition of RuAl on itself. The slab was cut from the crystal at rev-vdW-DF2's lattice (a = 2.993 Å), and is 8.8 Å thick, with its lowest 57% of atoms held and Al outermost. In rev-vdW-DF2 it had the lowest surface energy of 8 endings of 5 low-index faces that aren't polar, each in its smallest cell, at chemical potentials midway between those of the film's equilibria with its two neighbouring solids. In rev-vdW-DF2's tests of this slab with Cl, CO and an adatom, a finer k-mesh than the energies' moved an energy of adsorption by up to 0.02 eV (0.9%), a wider cell (where the site was the same) by 0.02 eV (0.9%), and more held layers by 0.02 eV (1.2%), where the percentages are of those energies' mean size.", "method": "Plane-wave PAW DFT. rev-vdW-DF2 made the structures and vibrations, from starts that learned potentials proposed, and r²SCAN+rVV10, optB88-vdW and RPBE are single points on those structures. optB88-vdW is close kin to rev-vdW-DF2, so their agreement shows little, and RPBE has no dispersion, so it binds large fragments too weakly. A star marks what is adsorbed. Each fragment is alone in its cell on a clean face, where a film that grows is crowded and rough. Energies are electronic, with no zero-point energy unless they say so. The slab is Al48Ru36, with its lowest 48 atoms held, in a cell of 1.07 nm² by 25 Å, with a dipole correction. Its k-mesh is 2×2 shifted for structures and 3×3 for energies, which are extrapolated from a Gaussian smearing of 0.2 eV. Each energy had a search for lower electronic states. rev-vdW-DF2's also tested for a magnet, and the other methods have spin only where it found one. Free molecules and solids were relaxed in rev-vdW-DF2 too, in cells and meshes of their own, and each method has one cutoff for them and the slab. Atoms count as bonded within 1.22 times the sum of their covalent radii plus 0.1 Å, and hollows of different stacking aren't told apart. Wavenumbers are with the slab held still, so by the reduced mass the stretch of a bond to one of its atoms is too low, by up to about half where that atom is much the lighter.", "search": "The learned potential PET-MAD relaxed 40 starts, which were made by docking it at random sites. It then tried 16 changes to the lowest. Another learned potential relaxed 48 more starts. DFT relaxed 2 of the proposed structures.", "known_errors": ["Against 9 binding energies of H, O and small molecules on Ru, Rh and Ir, derived from measurements, the mean absolute error was 0.33 eV (29% of the mean size) in rev-vdW-DF2, 0.49 (43%) in r²SCAN+rVV10, 0.33 (29%) in optB88-vdW and 0.29 (25%) in RPBE. In rev-vdW-DF2, all of them were too strong. RPBE's error is mostly that of NH₃ and two alkanes, which it binds too weakly or not at all. In rev-vdW-DF2, 7 differences between them of over 0.2 eV (0.61 on average) were 25% off, and 100% had the right sign. So rev-vdW-DF2 missed our pass mark (0.2 eV and 25%, with differences under 50% off and 85% right in sign). Trends between faces are barely tested. No measured case had a halogen, a precursor or a large ligand, or was on Mo or a compound.", "No measured case had B, Si, P, a bare cluster or a C–C scission, and the error in an energy of formation grows with each atom.", "A random 75 early fragments were searched again, about three times as hard and from another seed. In rev-vdW-DF2 that found a state over 0.1 eV lower (3% of a mean formation energy) in 6 of them, by at most 0.8 eV. The larger ones among them had had about 50 to 65 starts on PET-MAD, where later ones have 112."], "formation_energy_eV": {"reaction": "H2O(g) + PH3(g) → PO* + 2.5 H2(g)", "rev-vdW-DF2": -1.61, "r²SCAN+rVV10": -1.46, "optB88-vdW": -1.71, "RPBE": -0.99, "range": "0.72 eV, 50% of their mean size (0.25 eV without RPBE)", "signs": "agree"}, "in_rev-vdW-DF2": {"bonded": "O to 2 Al; P to 4 Al and 1 Ru", "bonds_to_the_slab_Å": {"O1–Al(s)": [1.99, 1.99], "P2–Al(s)": [2.34, 2.34, 2.82, 2.83], "P2–Ru(s)": [2.8]}, "own_bonds_Å": {"O1–P2": 1.76}, "bader_charge_e": -2.1, "bader_charges_e": {"O1": -1.57, "P2": -0.53}, "work_function_eV": {"clean": 3.36, "with_it": 3.89}, "d_band_centre_of_the_bonded_atoms_when_clean_eV": -1.24, "largest_move_of_a_slab_atom_Å": 0.16, "wavenumbers_cm-1": "170 221 237 344 363 559", "poses_and_their_eV_above_it_on_the_structures_mesh": [["O to 2 Al; P to 4 Al and 1 Ru", 0.0], ["O to 1 Al; P to 3 Al and 1 Ru", 0.09]], "structure_Å": "O1 0.00 0.00 1.51; P2 0.97 1.46 1.47; Al(s) -1.31 0.51 0.11; Al(s) 0.98 -1.01 0.11; Ru(s) 0.71 1.07 -1.29; Al(s) 0.18 3.17 0.08; Al(s) 2.86 1.38 0.08"}, "run_times": ["a search for a fragment's poses with the learned potential PET-MAD (86 atoms): 110 s on 16 vCPUs (AMD EPYC).", "relaxations with a learned potential, and not DFT (86 atoms): 5 s on one shared H100.", "rev-vdW-DF2 relaxation of a slab, 3 runs (84 to 86 atoms): 28 to 108 s each on 16 vCPUs (AMD EPYC, Intel Xeon).", "rev-vdW-DF2 single point on a slab, with a search for lower electronic states, 4 runs (84 to 86 atoms): 19 to 372 s each on 16 vCPUs (AMD EPYC, Intel Xeon).", "r²SCAN+rVV10 single point on a slab, with a search for lower electronic states, 2 runs (84 to 86 atoms): 89 to 114 s each on 16 vCPUs (AMD EPYC).", "optB88-vdW single point on a slab, with a search for lower electronic states, 2 runs (84 to 86 atoms): 42 to 62 s each on 16 vCPUs (AMD EPYC, Intel Xeon).", "RPBE single point on a slab, with a search for lower electronic states, 2 runs (84 to 86 atoms): 21 to 59 s each on 16 vCPUs (AMD EPYC).", "rev-vdW-DF2 force constants of an adsorbate by finite differences in the DFT code (86 atoms): 161 s on 16 vCPUs (AMD EPYC)."]}